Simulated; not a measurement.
{"formula": "La2ScIr4Sb3", "space_group": "P-4m2", "property": "optical response and colour of a metal", "method": {"name": "r²SCAN", "program": "dft", "known_error": "In our tests on 21 metals, its reflectance near 633 nm missed the measured one by 4 percentage points in the median, but by 19 to 28 in copper, TiN and AuAl₂, and in an earlier test by 38 in VN."}, "notes": ["The spectrum is that of independent particles, without local fields or spin–orbit coupling. The free electrons' damping isn't calculated, but taken as 0.1 eV. The transitions between bands are smeared by 0.1 eV, and their lifetimes, which would smooth peaks and dips, are left out.", "A reflectance is a flat surface's at normal incidence, and the colour is that of its mirror reflection in daylight. They and ε are means over polarisations. The film is free-standing and has that mean ε, and the sunlight is AM1.5G. The sphere is far smaller than the wavelength, and a value for a range is a mean over photon energy. The dip is the lowest clear local minimum from 390 to 750 nm, and its place is only rough.", "r²SCAN misplaces the f levels of La, so the transitions from or to them are unreliable.", "The lowest plasmon is taken as the first energy at which ε₁ rises through zero with an ε₂ under 2, or under 5 if that zero is sharp. The strongest peak of energy loss can lie far higher. Over 8 eV ε₁ often grazes zero, so the plasmon can be many eV wide, and another zero could have counted. Its energy hasn't been tested against measurement."], "structure": {"cell": {"a": 4.341, "c": 11.424}, "sites": [["La", "2g", 0, 0.5, 0.2564], ["Sc", "1a", 0, 0, 0], ["Ir", "1c", 0.5, 0.5, 0.5], ["Ir", "1d", 0, 0, 0.5], ["Ir", "2g", 0, 0.5, 0.86], ["Sb", "1b", 0.5, 0.5, 0], ["Sb", "2g", 0, 0.5, 0.6326]], "relaxed_in": "r²SCAN", "starting_structure": "a calculated one from the Alexandria database"}, "values": {"unscreened_plasma_energy_of_free_electrons_eV": 2.32, "polarisation_of_plasmon_and_onset": "none, as they are those of the mean ε", "lowest_plasmon_eV": 14.49, "interband_onset_eV": null, "reflectance_percent": {"450 nm": 46, "550 nm": 44, "633 nm": 41, "650 nm": 41}, "permittivity_at_633_nm": {"ε1": 10, "ε2": 13}, "dip_in_reflectance": {"wavelength_nm": 720, "reflectance_percent": 41}, "interband_ε2": {"0.5 eV": 40, "0.75 eV": 30, "1 eV": 19, "1.25 eV": 13, "1.5 eV": 15, "2 eV": 13, "3 eV": 15, "5 eV": 11}, "colour_CIELAB": {"L*": 72, "a*": -2, "b*": -3, "C*": 3}, "sunlight_absorbed_by_an_opaque_piece_percent": 54, "daylight_through_a_10_nm_film_percent": 28, "width_of_hyperbolic_range_eV": 0.0, "absorption_of_a_small_sphere_in_water_um2_per_um3": {"400 to 700 nm": 11, "700 to 1350 nm": 5.9}, "mean_interband_ε2_from_800_to_2500_nm": 22}, "ground_state": {"method": "r²SCAN", "program": "dft", "energy_above_hull_meV_per_atom": 95, "magnetic_order": "none"}, "notes_on_the_results": {"notes": ["The mean ε₁ first rises through zero at 0.57 eV, but with an ε₂ of 38 that is too damped to count as a plasmon. The lowest zero that is sharp, or has little loss, is the plasmon at 14.49 eV.", "Up to 8 eV, the mean ε₂ of the transitions between bands has a local peak of 17 at 2.6 eV. It is already over 1 at 0.3 eV, the lowest energy that is looked at, so no onset is given. A clear window, in which it stays under 1 just above the plasmon, is looked for only where the plasmon lies under 5 eV.", "At 633 nm, depending on the polarisation, it reflects 40% across c and 43% along c, a contrast of 3 points.", "The absorption of a small sphere of it in water has no strong, clear peak between 0.5 and 5 eV, but rises to 46 μm² per μm³ by 5 eV. The sphere's plasmon needs ε₁ near −3.5 and a small ε₂.", "From 0.78 eV to 1.27 eV, ε₁ is negative for one polarisation and positive for another, and that is the widest of several such stretches. But to count as hyperbolic it has to be larger in size than ε₂ in both, and no such range is 0.05 eV wide. Within that stretch it comes nearest at 0.96 eV, where ε is 6.4 + 15i across c and −10 + 32i along c."]}, "run_times": {"this_property": ["r²SCAN single point with independent-particle optics (10 atoms, 294 k-points, 147-point k-mesh for the optics, 185 bands, k·p interpolation between the k-points): 1.7 min on 4 vCPUs (AMD EPYC)."]}}